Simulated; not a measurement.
{"formula": "ScV6Ga6", "space_group": "Immm", "property": "plasma frequency and Fermi velocity", "method": {"name": "r²SCAN", "program": "The DFT code and BoltzTraP2 26.3.1", "known_error": "In our tests on 28 metals, its plasma frequencies missed the measured ones by 13% in the median and were mostly too high, most of all in the magnets Fe and FeSn, at 1.7 and 2.6 times the measured."}, "notes": ["BoltzTraP2 interpolated the bands from 2380 irreducible k-points. The sums over the Fermi surface are at 300 K, without spin–orbit coupling. The plasma frequency is Drude's, unscreened. All electrons are taken to have one mean free path λ, which isn't calculated. Correlations that make electrons heavier are left out.", "These are the figures of the magnetic order that is given, and can change much with that order.", "The remaining notes are on the crystal's structure and ground state.", "r²SCAN can give a metal moments that are too large, or that the real one lacks, and can choose the wrong order."], "caution": "The crystal's structure or ground state is in some doubt; see the notes after the results.", "structure": {"cell": {"a": 5.139, "b": 8.969, "c": 8.914}, "sites": [["Sc", "2a", 0, 0, 0], ["V", "4j", 0.5, 0, 0.2441], ["V", "8k", 0.25, 0.25, 0.25], ["Ga", "4g", 0, 0.3402, 0], ["Ga", "4h", 0, 0.3295, 0.5], ["Ga", "4i", 0, 0, 0.3093]], "relaxed_in": "r²SCAN", "starting_structure": "a calculated one from the Open Quantum Materials Database"}, "values": {"plasma_frequency_eV": 2.49, "rms_fermi_velocity_1e5_m_per_s": 2.63, "resistivity_times_mean_free_path_1e-16_ohm_m2": 22.3, "lowest_plasma_frequency_eV": 2.04, "highest_plasma_frequency_eV": 2.89, "resistivity_times_mean_free_path_along_best_axis_1e-16_ohm_m2": 17.2, "resistivity_times_mean_free_path_along_worst_axis_1e-16_ohm_m2": 31.0, "spin_polarisation_of_current_percent": 6}, "ground_state": {"method": "r²SCAN", "program": "dft", "energy_above_hull_meV_per_atom": 122, "magnetic_order": "ferrimagnetic"}, "notes_on_the_results": {"notes": ["The plasma frequency is 2.89 eV along a, 2.47 along b and 2.04 along c, with a root mean square of 2.49.", "The resistivity times λ is 17.2 × 10⁻¹⁶ Ω m² along a, 22.7 along b and 31.0 along c, with a harmonic mean of 22.3.", "The mean plasma frequency is 1.81 eV for the majority spin and 1.70 eV for the minority spin, which add in squares. In these sums the two spins have 0.25 and 0.29 states per eV and atom, with root-mean-square velocities of 2.81 and 2.46 × 10⁵ m/s. With one relaxation time, the current's spin polarisation is 6%, in favour of the majority spin.", "The remaining notes are on the crystal's structure and ground state.", "In its magnetic order, a distortion strains the crystal by up to 0.9% and shifts atoms by up to 0.05 Å, which is averaged out in the structure that is given."]}, "run_times": {"this_property": ["r²SCAN single point with band energies, 9 runs (13 atoms, 500 k-points, spin-polarised): from 47 s (bands at 110 k-points) to 2.3 min (bands at 793 k-points) on 16 vCPUs (Intel Xeon), summing to 16 min.", "BoltzTraP2, band interpolation and Boltzmann transport, 4 runs (13 atoms, 15 bands): from 6 s (110 irreducible k-points) to 35 s (2,380 irreducible k-points) on 4 vCPUs (AMD EPYC), summing to 59 s.", "Together these used 4.2 vCPU-hours."]}}